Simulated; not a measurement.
{"pair": "Co–Ru", "atomic_numbers": [27, 44], "series": ["Short-range repulsion between Co and another atom", "Short-range repulsion between Ru and another atom"], "about": "The energy of two neutral atoms as they're pushed together, over that of the separate atoms in the same method. It sets how an ion scatters and slows in plasma etching, sputtering and implantation. Each value is that of the lowest electronic state found with the nuclei at rest. A real collision can be too fast to stay in that state, and can eject electrons, and in a solid the neighbours change the last few eV.", "method": "All-electron calculations in PySCF, spin-unrestricted, with scalar relativity (spin-free X2C), Gaussian nuclei, density fitting and no spin–orbit coupling. The basis is Dyall's uncontracted all-electron triple-zeta one, to which we added even-tempered diffuse functions, and d and f functions in its gaps. It has no counterpoise correction. Of the functionals, r²SCAN is the main one, and only ωB97M-V has a term for dispersion.", "search": "At each distance r²SCAN searched the spins and the numbers of filled σ, π, δ and φ orbitals, in the like double-zeta basis, with real orbitals and the symmetry C2v. It moved one electron at a time, tried the neighbouring distances' configurations and orbitals, and tried opposite spins on the two atoms. The other methods ranked up to twelve of its configurations within 2 eV of its lowest, in that basis. Its own lowest few and each of theirs were then run in the triple-zeta basis, where each method gives its lowest. They all start from r²SCAN's orbitals, so they can miss a state that it puts higher or lacks, as where Hartree–Fock would part the two spins further, or slide into another of the same symmetry. No solution's stability was tested, so one may be a saddle point, and too high. For each free atom, up to eight within 2 eV were run in every method. A d-block atom was also run from every high-spin filling of its s and d orbitals, and of their hybrids. Under about 100 eV, Hartree–Fock then made a like search of its own for the pair, and gives the lower of its two results. MP2 and CCSD(T) weren't run on that search's states.", "correlated_methods": "CCSD(T) is unrestricted MP2 in the triple-zeta basis, plus the difference between CCSD(T) and MP2 in the double-zeta one, without its highest empty orbitals. For the pair it's the lowest over the configurations that are lowest in r²SCAN, ωB97M-V or MP2. A run with an amplitude over 0.6 has broken down, and isn't counted, for the pair or for an atom. CCSD(T) also needs the same Hartree–Fock determinant in both bases. So under 100 eV it isn't given where a jump in the difference between their MP2 correlation energies suggests otherwise, as at about 0.2% of points. MP2 and CCSD(T) correlate the outer 33 of the 71 electrons, and are given only at distances where a gap still lies between those and the rest. In MP2 tests of four heavy pairs that freeze shallow shells, that raised the repulsion by up to 4% at 20 to 110 eV, and by up to 16% at a few eV.", "formulas": "ZBL, Kr–C and Molière aren't calculations of this pair. They're the general screened Coulomb formulas that simulators of sputtering and implantation use, with the last two on Firsov's screening length, as in SDTrimSP's manual (Mutzke et al., report IPP 2019-02).", "numerical_checks": "A sample of 89 pairs was searched again, about twice as widely. Atoms with open d shells are the hardest to search, and there is one such atom in 39 of those pairs, and two in 14. Of the sample's 1845 distances, the second search was over 0.05 eV lower at 5 (at worst by 0.08 eV, for Mg–La at 2.2 Å, or 4% of its energy of 2.11 eV), and the first at 4 (at worst by 0.12 eV, for Br–Zr at 2 Å, or 7.1% of its energy of -1.67 eV). At 24 test geometries of 12 pairs, a much finer grid, exact integrals on the same density, and dropping fewer nearly dependent functions each moved r²SCAN's repulsion by at most 0.004 eV, and at most 0.7%.", "lab_check": "This sort of pair hasn't been checked against measurements, which we have only for pairs of noble gases. Pairs of noble gases missed our check against 26 curves of 14 pairs, which were fitted to the scattering of fast beams between 1954 and 1974, and mostly come from one review (Leonas, Sov. Phys. Usp. 15, 266 (1973)). At the middles of those curves, from 0.4 to 78 eV, r²SCAN's closest approach is off by a mean 5.4% (the mark was 5%, the signed mean is +3.7% and the worst 13%), CCSD(T)'s by 5.4% and the ZBL formula's by 9.7%. In its changes between pairs, of a mean 0.61 Å, r²SCAN is off by 21% (the mark was a third), with the right sign in 219 of the 222 over 0.1 Å.", "doubts": ["CCSD(T) puts the free Co atom's configuration that is lowest in r²SCAN 0.6 eV over another. So the two methods' curves end in unlike atoms, and r²SCAN's last few eV are less sure, as are the formulas' errors against them.", "Some of these results are doubtful; see the notes after them."], "free_atoms_in_r²SCAN": {"Co": {"spin": 3, "highest_filled_level_eV": -4.22}, "Ru": {"spin": 4, "highest_filled_level_eV": -4.29}}, "energies_eV": [{"distance_Å": 0.3, "r²SCAN": 7663.3, "LDA": 7643.3, "PBE0": 7658.8, "ωB97M-V": 7662.9, "Hartree–Fock": 7671.3, "MP2": 7667.6, "CCSD(T)": 7668.1, "ZBL": 7772.3, "Kr–C": 7606.5, "Molière": 7942.3}, {"distance_Å": 0.35, "r²SCAN": 5142.6, "LDA": 5126.8, "PBE0": 5139.8, "ωB97M-V": 5143.1, "Hartree–Fock": 5150.7, "MP2": 5145.8, "CCSD(T)": 5146.9, "ZBL": 5241.6, "Kr–C": 5143.9, "Molière": 5599.7}, {"distance_Å": 0.4, "r²SCAN": 3570.4, "LDA": 3557.0, "PBE0": 3567.9, "ωB97M-V": 3570.7, "Hartree–Fock": 3576.5, "MP2": 3573.0, "CCSD(T)": 3573.6, "ZBL": 3656.5, "Kr–C": 3589.1, "Molière": 4074.9}, {"distance_Å": 0.45, "r²SCAN": 2545.2, "LDA": 2533.6, "PBE0": 2542.9, "ωB97M-V": 2545.5, "Hartree–Fock": 2549.9, "MP2": 2547.3, "CCSD(T)": 2547.7, "ZBL": 2621.0, "Kr–C": 2568.1, "Molière": 3033.4}, {"distance_Å": 0.5, "r²SCAN": 1865.8, "LDA": 1856.2, "PBE0": 1864.3, "ωB97M-V": 1866.5, "Hartree–Fock": 1870.9, "MP2": 1867.9, "CCSD(T)": 1868.5, "ZBL": 1920.8, "Kr–C": 1876.3, "Molière": 2296.2}, {"distance_Å": 0.6, "r²SCAN": 1007.7, "LDA": 1000.2, "PBE0": 1006.7, "ωB97M-V": 1008.2, "Hartree–Fock": 1012.0, "MP2": 1007.8, "CCSD(T)": 1008.7, "ZBL": 1086.7, "Kr–C": 1053.3, "Molière": 1363.1}, {"distance_Å": 0.7, "r²SCAN": 540.5, "LDA": 535.4, "PBE0": 540.1, "ωB97M-V": 541.3, "Hartree–Fock": 544.2, "MP2": 540.4, "CCSD(T)": 541.1, "ZBL": 647.9, "Kr–C": 623.0, "Molière": 835.8}, {"distance_Å": 0.8, "r²SCAN": 303.5, "LDA": 299.5, "PBE0": 303.5, "ωB97M-V": 304.4, "Hartree–Fock": 307.7, "MP2": 303.0, "CCSD(T)": 304.1, "ZBL": 401.5, "Kr–C": 383.1, "Molière": 524.0}, {"distance_Å": 0.9, "r²SCAN": 177.0, "LDA": 173.0, "PBE0": 177.0, "ωB97M-V": 177.7, "Hartree–Fock": 182.1, "MP2": 175.7, "CCSD(T)": 177.4, "ZBL": 256.5, "Kr–C": 242.6, "Molière": 333.9}, {"distance_Å": 1.0, "r²SCAN": 104.6, "LDA": 100.8, "PBE0": 104.7, "ωB97M-V": 105.3, "Hartree–Fock": 110.9, "MP2": 102.6, "CCSD(T)": 105.1, "ZBL": 168.0, "Kr–C": 157.0, "Molière": 215.5}, {"distance_Å": 1.1, "r²SCAN": 61.51, "LDA": 57.79, "PBE0": 61.84, "ωB97M-V": 62.23, "Hartree–Fock": 68.86, "MP2": 58.69, "CCSD(T)": 61.88, "ZBL": 112.3, "Kr–C": 103.4, "Molière": 140.5}, {"distance_Å": 1.2, "r²SCAN": 35.6, "LDA": 31.9, "PBE0": 36.13, "ωB97M-V": 36.4, "Hartree–Fock": 44.09, "MP2": 31.82, "CCSD(T)": 35.9, "ZBL": 76.58, "Kr–C": 68.95, "Molière": 92.37}, {"distance_Å": 1.3, "r²SCAN": 20.12, "LDA": 16.42, "PBE0": 20.85, "ωB97M-V": 21.16, "Hartree–Fock": 29.71, "MP2": 15.45, "CCSD(T)": 20.5, "ZBL": 53.09, "Kr–C": 46.46, "Molière": 61.15}, {"distance_Å": 1.4, "r²SCAN": 10.92, "LDA": 7.254, "PBE0": 11.78, "ωB97M-V": 12.06, "Hartree–Fock": 21.1, "MP2": 6.055, "CCSD(T)": 11.45, "ZBL": 37.39, "Kr–C": 31.56, "Molière": 40.72}, {"distance_Å": 1.5, "r²SCAN": 5.315, "LDA": 1.931, "PBE0": 6.493, "ωB97M-V": 6.771, "Hartree–Fock": 15.21, "MP2": -0.163, "CCSD(T)": 6.075, "ZBL": 26.71, "Kr–C": 21.58, "Molière": 27.26}, {"distance_Å": 1.6, "r²SCAN": 1.919, "LDA": -1.197, "PBE0": 3.237, "ωB97M-V": 3.629, "Hartree–Fock": 10.49, "MP2": -0.633, "CCSD(T)": 2.635, "ZBL": 19.34, "Kr–C": 14.83, "Molière": 18.33}, {"distance_Å": 1.8, "r²SCAN": -1.602, "LDA": -4.307, "PBE0": -0.374, "ωB97M-V": 0.006, "Hartree–Fock": 5.066, "MP2": -6.713, "CCSD(T)": -0.82, "ZBL": 10.49, "Kr–C": 7.105, "Molière": 8.378}, {"distance_Å": 2.0, "r²SCAN": -2.669, "LDA": -5.054, "PBE0": -1.56, "ωB97M-V": -1.227, "Hartree–Fock": 2.185, "MP2": -1.342, "CCSD(T)": -1.943, "ZBL": 5.921, "Kr–C": 3.449, "Molière": 3.878}], "closest_approach": {"about": "The turning point of a head-on collision with that energy in the centre-of-mass frame, by interpolating each method's energies.", "values": [{"energy_eV": 1, "distance_Å": {"r²SCAN": 1.637, "LDA": 1.525, "PBE0": 1.698, "ωB97M-V": 1.722, "MP2": 1.465, "CCSD(T)": 1.67, "ZBL": 2.692, "Kr–C": 2.349, "Molière": 2.358}, "formulas'_errors_in_%_of_r²SCAN's_distance": {"ZBL": 64.5, "Kr–C": 43.6, "Molière": 44.1}, "of_the_methods_but_Hartree–Fock": {"spread_in_%_of_r²SCAN's_distance": 15.7, "against_ZBL": "all stop the atoms closer together"}}, {"energy_eV": 3, "distance_Å": {"r²SCAN": 1.563, "LDA": 1.475, "PBE0": 1.609, "ωB97M-V": 1.624, "Hartree–Fock": 1.927, "MP2": 1.437, "CCSD(T)": 1.587, "ZBL": 2.253, "Kr–C": 2.039, "Molière": 2.067}, "formulas'_errors_in_%_of_r²SCAN's_distance": {"ZBL": 44.2, "Kr–C": 30.5, "Molière": 32.3}, "of_the_methods_but_Hartree–Fock": {"spread_in_%_of_r²SCAN's_distance": 12.0, "against_ZBL": "all stop the atoms closer together"}}, {"energy_eV": 10, "distance_Å": {"r²SCAN": 1.413, "LDA": 1.364, "PBE0": 1.428, "ωB97M-V": 1.433, "Hartree–Fock": 1.613, "MP2": 1.352, "CCSD(T)": 1.423, "ZBL": 1.816, "Kr–C": 1.707, "Molière": 1.754}, "formulas'_errors_in_%_of_r²SCAN's_distance": {"ZBL": 28.5, "Kr–C": 20.7, "Molière": 24.1}, "of_the_methods_but_Hartree–Fock": {"spread_in_%_of_r²SCAN's_distance": 5.7, "against_ZBL": "all stop the atoms closer together"}}, {"energy_eV": 30, "distance_Å": {"r²SCAN": 1.231, "LDA": 1.21, "PBE0": 1.234, "ωB97M-V": 1.236, "Hartree–Fock": 1.297, "MP2": 1.209, "CCSD(T)": 1.232, "ZBL": 1.465, "Kr–C": 1.413, "Molière": 1.476}, "formulas'_errors_in_%_of_r²SCAN's_distance": {"ZBL": 19.1, "Kr–C": 14.8, "Molière": 19.9}, "of_the_methods_but_Hartree–Fock": {"spread_in_%_of_r²SCAN's_distance": 2.2, "against_ZBL": "all stop the atoms closer together"}}, {"energy_eV": 100, "distance_Å": {"r²SCAN": 1.009, "LDA": 1.001, "PBE0": 1.009, "ωB97M-V": 1.01, "Hartree–Fock": 1.021, "MP2": 1.005, "CCSD(T)": 1.009, "ZBL": 1.13, "Kr–C": 1.108, "Molière": 1.181}, "formulas'_errors_in_%_of_r²SCAN's_distance": {"ZBL": 12.0, "Kr–C": 9.9, "Molière": 17.1}, "of_the_methods_but_Hartree–Fock": {"spread_in_%_of_r²SCAN's_distance": 0.8, "against_ZBL": "all stop the atoms closer together"}}, {"energy_eV": 300, "distance_Å": {"r²SCAN": 0.802, "LDA": 0.8, "PBE0": 0.802, "ωB97M-V": 0.803, "Hartree–Fock": 0.805, "MP2": 0.802, "CCSD(T)": 0.802, "ZBL": 0.864, "Kr–C": 0.853, "Molière": 0.924}, "formulas'_errors_in_%_of_r²SCAN's_distance": {"ZBL": 7.8, "Kr–C": 6.3, "Molière": 15.2}, "of_the_methods_but_Hartree–Fock": {"spread_in_%_of_r²SCAN's_distance": 0.4, "against_ZBL": "all stop the atoms closer together"}}, {"energy_eV": 1000, "distance_Å": {"r²SCAN": 0.601, "LDA": 0.6, "PBE0": 0.601, "ωB97M-V": 0.601, "Hartree–Fock": 0.602, "MP2": 0.601, "CCSD(T)": 0.601, "ZBL": 0.616, "Kr–C": 0.61, "Molière": 0.663}, "formulas'_errors_in_%_of_r²SCAN's_distance": {"ZBL": 2.4, "Kr–C": 1.4, "Molière": 10.2}, "of_the_methods_but_Hartree–Fock": {"spread_in_%_of_r²SCAN's_distance": 0.2, "against_ZBL": "all stop the atoms closer together"}}, {"energy_eV": 3000, "distance_Å": {"r²SCAN": 0.4252, "LDA": 0.4246, "PBE0": 0.4251, "ωB97M-V": 0.4252, "Hartree–Fock": 0.4255, "MP2": 0.4253, "CCSD(T)": 0.4253, "ZBL": 0.4293, "Kr–C": 0.4264, "Molière": 0.4519}, "formulas'_errors_in_%_of_r²SCAN's_distance": {"ZBL": 1.0, "Kr–C": 0.3, "Molière": 6.3}, "of_the_methods_but_Hartree–Fock": {"spread_in_%_of_r²SCAN's_distance": 0.2, "against_ZBL": "all stop the atoms closer together"}}]}, "momentum_transfer_cross_section": {"about": "The classical scattering integral of 1 − cos θ over the impact area, at that energy in the centre-of-mass frame, by our own quadrature. A calculated curve counts only where it's positive, so the pair's attraction is left out. The nuclear stopping is the energy that the moving atom loses to one at rest, integrated over the impact area, and so is that area times half its loss in a head-on collision. It's for the elements' mean masses, and leaves out electronic stopping.", "values": [{"energy_eV": 100, "area_Å²": {"r²SCAN": 3.65, "LDA": 3.59, "PBE0": 3.64, "ωB97M-V": 3.65, "MP2": 3.62, "CCSD(T)": 3.65, "ZBL": 4.69, "Kr–C": 4.49, "Molière": 5.02}, "formulas'_errors_in_%_of_r²SCAN's_area": {"ZBL": 28.7, "Kr–C": 23.0, "Molière": 37.8}, "nuclear_stopping": {"Co on Ru": {"energy_in_the_laboratory_eV": 158, "eV_Å²": {"r²SCAN": 269.0, "ZBL": 346.0}}, "Ru on Co": {"energy_in_the_laboratory_eV": 271, "eV_Å²": {"r²SCAN": 461.0, "ZBL": 593.0}}}}, {"energy_eV": 300, "area_Å²": {"r²SCAN": 2.38, "LDA": 2.36, "PBE0": 2.37, "ωB97M-V": 2.38, "MP2": 2.38, "CCSD(T)": 2.38, "ZBL": 2.82, "Kr–C": 2.74, "Molière": 3.18}, "formulas'_errors_in_%_of_r²SCAN's_area": {"ZBL": 18.6, "Kr–C": 15.4, "Molière": 33.9}, "nuclear_stopping": {"Co on Ru": {"energy_in_the_laboratory_eV": 475, "eV_Å²": {"r²SCAN": 525.0, "ZBL": 623.0}}, "Ru on Co": {"energy_in_the_laboratory_eV": 814, "eV_Å²": {"r²SCAN": 901.0, "ZBL": 1070.0}}}}, {"energy_eV": 1000, "area_Å²": {"r²SCAN": 1.37, "LDA": 1.36, "PBE0": 1.37, "ωB97M-V": 1.37, "MP2": 1.37, "CCSD(T)": 1.37, "ZBL": 1.49, "Kr–C": 1.46, "Molière": 1.73}, "formulas'_errors_in_%_of_r²SCAN's_area": {"ZBL": 8.8, "Kr–C": 6.6, "Molière": 26.5}, "nuclear_stopping": {"Co on Ru": {"energy_in_the_laboratory_eV": 1583, "eV_Å²": {"r²SCAN": 1010.0, "ZBL": 1100.0}}, "Ru on Co": {"energy_in_the_laboratory_eV": 2715, "eV_Å²": {"r²SCAN": 1730.0, "ZBL": 1880.0}}}}, {"energy_eV": 3000, "area_Å²": {"r²SCAN": 0.741, "LDA": 0.739, "PBE0": 0.74, "ωB97M-V": 0.741, "MP2": 0.742, "CCSD(T)": 0.741, "ZBL": 0.757, "Kr–C": 0.745, "Molière": 0.864}, "formulas'_errors_in_%_of_r²SCAN's_area": {"ZBL": 2.1, "Kr–C": 0.6, "Molière": 16.6}, "nuclear_stopping": {"Co on Ru": {"energy_in_the_laboratory_eV": 4749, "eV_Å²": {"r²SCAN": 1640.0, "ZBL": 1670.0}}, "Ru on Co": {"energy_in_the_laboratory_eV": 8145, "eV_Å²": {"r²SCAN": 2810.0, "ZBL": 2870.0}}}}]}, "electronic_states": {"about": "In r²SCAN. The screening is the energy as a share of the bare nuclei's repulsion. The spin is the excess of electrons with one spin over those with the other, or 2S. Where S² is well over S(S + 1), the determinant mixes several spin states, and its spin needn't be the true ground state's. Other methods' spins are given where their lowest configuration's differs. A dipole is positive if the second atom's end is. The next configuration's energy is over the lowest's, and is given only where one that was run lies within 1 eV. It has to differ in its numbers of σ, π, δ or φ electrons, or of doubly filled orbitals.", "values": [{"distance_Å": 0.3, "screening": 0.134, "electrons": "30 σ, 29 π, 12 δ", "spin": 1, "S²": 0.75, "highest_filled_level_eV": -3.91, "dipole_D": -0.73, "next_configuration_eV": 0.67, "starts_tried": 8}, {"distance_Å": 0.35, "screening": 0.105, "electrons": "29 σ, 30 π, 12 δ", "spin": 3, "S²": 3.75, "highest_filled_level_eV": -4.23, "dipole_D": 1.26, "starts_tried": 11}, {"distance_Å": 0.4, "screening": 0.0835, "electrons": "29 σ, 30 π, 12 δ", "spin": 3, "S²": 3.75, "highest_filled_level_eV": -4.8, "dipole_D": 1.48, "starts_tried": 11}, {"distance_Å": 0.45, "screening": 0.067, "electrons": "29 σ, 30 π, 12 δ", "spin": 3, "S²": 3.76, "highest_filled_level_eV": -4.93, "dipole_D": 1.58, "next_configuration_eV": 0.98, "starts_tried": 13}, {"distance_Å": 0.5, "screening": 0.0545, "electrons": "29 σ, 30 π, 12 δ", "spin": 3, "S²": 3.76, "highest_filled_level_eV": -4.77, "dipole_D": 2.37, "starts_tried": 15}, {"distance_Å": 0.6, "screening": 0.0353, "electrons": "30 σ, 30 π, 11 δ", "spin": 3, "S²": 3.79, "highest_filled_level_eV": -4.57, "dipole_D": 1.34, "spin_in_other_methods": {"LDA": 1, "PBE0": 1, "ωB97M-V": 1, "MP2": 1, "CCSD(T)": 1}, "next_configuration_eV": 0.0, "starts_tried": 22}, {"distance_Å": 0.7, "screening": 0.0221, "electrons": "30 σ, 30 π, 11 δ", "spin": 3, "S²": 3.79, "highest_filled_level_eV": -4.4, "dipole_D": 1.35, "next_configuration_eV": 0.63, "starts_tried": 26}, {"distance_Å": 0.8, "screening": 0.0142, "electrons": "30 σ, 30 π, 11 δ", "spin": 3, "S²": 3.83, "highest_filled_level_eV": -4.48, "dipole_D": 1.25, "next_configuration_eV": 0.47, "starts_tried": 23}, {"distance_Å": 0.9, "screening": 0.00931, "electrons": "30 σ, 30 π, 11 δ", "spin": 3, "S²": 3.92, "highest_filled_level_eV": -4.54, "dipole_D": 1.15, "spin_in_other_methods": {"LDA": 1, "PBE0": 1, "ωB97M-V": 1, "MP2": 1, "CCSD(T)": 1}, "next_configuration_eV": 0.01, "starts_tried": 21}, {"distance_Å": 1.0, "screening": 0.00612, "electrons": "30 σ, 29 π, 12 δ", "spin": 1, "S²": 0.88, "highest_filled_level_eV": -3.64, "dipole_D": 0.95, "next_configuration_eV": 0.21, "starts_tried": 18}, {"distance_Å": 1.1, "screening": 0.00396, "electrons": "30 σ, 29 π, 12 δ", "spin": 1, "S²": 0.94, "highest_filled_level_eV": -3.56, "dipole_D": 1.03, "next_configuration_eV": 0.09, "starts_tried": 18}, {"distance_Å": 1.2, "screening": 0.0025, "electrons": "30 σ, 29 π, 12 δ", "spin": 1, "S²": 0.94, "highest_filled_level_eV": -3.45, "dipole_D": 1.18, "next_configuration_eV": 0.04, "starts_tried": 38}, {"distance_Å": 1.3, "screening": 0.00153, "electrons": "30 σ, 29 π, 12 δ", "spin": 1, "S²": 0.89, "highest_filled_level_eV": -3.37, "dipole_D": 1.22, "next_configuration_eV": 0.16, "starts_tried": 38}, {"distance_Å": 1.4, "screening": 0.000894, "electrons": "30 σ, 29 π, 12 δ", "spin": 1, "S²": 0.81, "highest_filled_level_eV": -3.42, "dipole_D": 1.16, "spin_in_other_methods": {"Hartree–Fock": 3}, "next_configuration_eV": 0.19, "starts_tried": 39}, {"distance_Å": 1.5, "screening": 0.000466, "electrons": "30 σ, 30 π, 11 δ", "spin": 3, "S²": 3.78, "highest_filled_level_eV": -4.04, "dipole_D": 1.22, "spin_in_other_methods": {"LDA": 1, "PBE0": 1, "ωB97M-V": 1, "MP2": 1, "CCSD(T)": 1}, "next_configuration_eV": 0.23, "starts_tried": 47}, {"distance_Å": 1.6, "screening": 0.000179, "electrons": "30 σ, 30 π, 11 δ", "spin": 3, "S²": 3.77, "highest_filled_level_eV": -3.88, "dipole_D": 1.06, "spin_in_other_methods": {"Hartree–Fock": 5, "MP2": 1}, "next_configuration_eV": 0.13, "starts_tried": 51}, {"distance_Å": 1.8, "screening": -0.000169, "electrons": "31 σ, 30 π, 10 δ", "spin": 5, "S²": 8.8, "highest_filled_level_eV": -4.45, "dipole_D": 0.45, "spin_in_other_methods": {"Hartree–Fock": 7, "MP2": 1}, "next_configuration_eV": 0.55, "starts_tried": 41}, {"distance_Å": 2.0, "screening": -0.000312, "electrons": "31 σ, 30 π, 10 δ", "spin": 5, "S²": 8.81, "highest_filled_level_eV": -4.17, "dipole_D": 0.36, "spin_in_other_methods": {"Hartree–Fock": 7}, "next_configuration_eV": 0.8, "starts_tried": 56}]}, "convergence_with_the_basis": [{"distance_Å": 0.45, "r²SCAN_eV": {"double_zeta": 2584.3, "triple_zeta": 2545.2, "quadruple_zeta": 2539.8}, "triple_over_quadruple_in_%": 0.2}, {"distance_Å": 0.8, "r²SCAN_eV": {"double_zeta": 308.2, "triple_zeta": 303.5, "quadruple_zeta": 302.8}, "triple_over_quadruple_in_%": 0.3}, {"distance_Å": 1.2, "r²SCAN_eV": {"double_zeta": 36.75, "triple_zeta": 35.6, "quadruple_zeta": 35.43}, "triple_over_quadruple_in_%": 0.5}, {"distance_Å": 1.6, "r²SCAN_eV": {"double_zeta": 2.076, "triple_zeta": 1.919, "quadruple_zeta": 1.931}, "triple_over_quadruple_in_%": -0.6}], "against_VASP": {"about": "How close VASP's PAW files can come. These are other runs than those above: r²SCAN without spin and with Fermi smearing of 0.3 eV, for the pair and its atoms, so that both codes treat spin and occupations alike. The values are free energies. VASP had its PBE-made files, a cubic box of 11 Å and the stated cutoff. Its error is against PySCF with all electrons, and includes those of its frozen cores, its overlapping spheres, its cutoff and its box, and that of PySCF's basis. The box's reached 3.5% in tests with Cs, at 3 eV. VASP's error is given as a percentage only where the all-electron repulsion is over 3 eV. A null is a run that didn't converge or finish, as VASP's may not where its spheres overlap far.", "values": [{"distance_Å": 0.9, "all_electrons_eV": 173.6, "VASP_eV": {"Co and Ru at 400 eV": 26.88, "Co_pv and Ru_pv at 400 eV": 188.6, "Co_sv_GW and Ru_sv_GW at 900 eV": 243.3}, "error_in_%": {"Co and Ru at 400 eV": -84.5, "Co_pv and Ru_pv at 400 eV": 8.7, "Co_sv_GW and Ru_sv_GW at 900 eV": 40.1}}, {"distance_Å": 1.0, "all_electrons_eV": 101.3, "VASP_eV": {"Co and Ru at 400 eV": 9.143, "Co_pv and Ru_pv at 400 eV": 100.4, "Co_sv_GW and Ru_sv_GW at 900 eV": 131.1}, "error_in_%": {"Co and Ru at 400 eV": -91.0, "Co_pv and Ru_pv at 400 eV": -0.9, "Co_sv_GW and Ru_sv_GW at 900 eV": 29.4}}, {"distance_Å": 1.1, "all_electrons_eV": 58.15, "VASP_eV": {"Co and Ru at 400 eV": 1.55, "Co_pv and Ru_pv at 400 eV": 52.64, "Co_sv_GW and Ru_sv_GW at 900 eV": 70.11}, "error_in_%": {"Co and Ru at 400 eV": -97.3, "Co_pv and Ru_pv at 400 eV": -9.5, "Co_sv_GW and Ru_sv_GW at 900 eV": 20.6}}, {"distance_Å": 1.2, "all_electrons_eV": 32.2, "VASP_eV": {"Co and Ru at 400 eV": -0.77, "Co_pv and Ru_pv at 400 eV": 27.99, "Co_sv_GW and Ru_sv_GW at 900 eV": 37.02}, "error_in_%": {"Co and Ru at 400 eV": -102.4, "Co_pv and Ru_pv at 400 eV": -13.1, "Co_sv_GW and Ru_sv_GW at 900 eV": 14.9}}, {"distance_Å": 1.3, "all_electrons_eV": 16.71, "VASP_eV": {"Co and Ru at 400 eV": -1.125, "Co_pv and Ru_pv at 400 eV": 15.21, "Co_sv_GW and Ru_sv_GW at 900 eV": 18.62}, "error_in_%": {"Co and Ru at 400 eV": -106.7, "Co_pv and Ru_pv at 400 eV": -9.0, "Co_sv_GW and Ru_sv_GW at 900 eV": 11.4}}, {"distance_Å": 1.4, "all_electrons_eV": 7.534, "VASP_eV": {"Co and Ru at 400 eV": -1.198, "Co_pv and Ru_pv at 400 eV": 8.07, "Co_sv_GW and Ru_sv_GW at 900 eV": 8.271}, "error_in_%": {"Co and Ru at 400 eV": -115.9, "Co_pv and Ru_pv at 400 eV": 7.1, "Co_sv_GW and Ru_sv_GW at 900 eV": 9.8}}, {"distance_Å": 1.5, "all_electrons_eV": 2.145, "VASP_eV": {"Co and Ru at 400 eV": -1.594, "Co_pv and Ru_pv at 400 eV": 3.562, "Co_sv_GW and Ru_sv_GW at 900 eV": 2.453}}, {"distance_Å": 1.6, "all_electrons_eV": -0.992, "VASP_eV": {"Co and Ru at 400 eV": -2.344, "Co_pv and Ru_pv at 400 eV": 0.438, "Co_sv_GW and Ru_sv_GW at 900 eV": -0.834}}, {"distance_Å": 1.8, "all_electrons_eV": -3.714, "VASP_eV": {"Co and Ru at 400 eV": -3.789, "Co_pv and Ru_pv at 400 eV": -3.12, "Co_sv_GW and Ru_sv_GW at 900 eV": -3.65}}, {"distance_Å": 2.0, "all_electrons_eV": -4.228, "VASP_eV": {"Co and Ru at 400 eV": -4.215, "Co_pv and Ru_pv at 400 eV": -4.101, "Co_sv_GW and Ru_sv_GW at 900 eV": -4.196}}, {"distance_Å": 2.2, "all_electrons_eV": -3.912, "VASP_eV": {"Co and Ru at 400 eV": -3.902, "Co_pv and Ru_pv at 400 eV": -3.877, "Co_sv_GW and Ru_sv_GW at 900 eV": -3.891}}]}, "notes_on_the_results": {"doubts": ["At 0.9, 1, 1.4, 1.6, 1.8, 2 Å a coupled-cluster amplitude is over 0.25, so one determinant describes the pair poorly, and MP2 and CCSD(T) are less sure there.", "At 1.2, 1.3, 1.4, 1.5, 1.6, 1.8 Å MP2 is over 1.5 eV and over 10% from CCSD(T), so its second order isn't enough there."]}, "run_times": ["a free atom's levels in PySCF, in r²SCAN and then Hartree–Fock, to choose its frozen core, 2 runs (1 atoms): 7 to 31 s each on 16 vCPUs (AMD EPYC).", "all-electron runs of a free atom in PySCF: a search of its configurations in r²SCAN, and then LDA, PBE0, ωB97M-V, Hartree–Fock, MP2 and CCSD(T), 2 runs (1 atoms): 129 to 148 s each on 16 vCPUs (AMD EPYC).", "all-electron runs of the pair at each distance in PySCF: a search of its configurations in r²SCAN, and then LDA, PBE0, ωB97M-V, Hartree–Fock, MP2 and CCSD(T) (2 atoms): 11,026 s on 32 vCPUs (AMD EPYC).", "a search of the pair's configurations, in all-electron Hartree–Fock in PySCF (2 atoms): 3,033 s on 16 vCPUs (Intel Xeon).", "all-electron runs of a free atom in PySCF, from each high-spin filling of its s and d orbitals: r²SCAN, LDA, PBE0, ωB97M-V, Hartree–Fock, MP2 and CCSD(T), 2 runs (1 atoms): 153 to 512 s each on 16 vCPUs (AMD EPYC, Intel Xeon).", "a wider search of the pair's configurations, in all-electron r²SCAN in PySCF (2 atoms): 1,817 s on 32 vCPUs (AMD EPYC).", "all-electron r²SCAN single points without spin in PySCF, of the pair and its atoms (2 atoms): 208 s on 16 vCPUs (AMD EPYC)."]}